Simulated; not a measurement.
{"formula": "Cs4OBr2", "space_group": "I4/mmm", "property": "band gap", "method": {"name": "HSE06, without phonons or spin–orbit coupling, but for the values that name the coupling", "program": "dft", "known_error": "In our tests on 150 semiconductors to which it gave 1 to 4 eV, HSE06 missed the measured gap by 0.3 eV on average, and was up to about 1 eV too narrow in ionic ones."}, "structure": {"cell": {"a": 5.692, "c": 17.939}, "sites": [["Cs", "4c", 0, 0.5, 0], ["Cs", "4e", 0, 0, 0.1545], ["O", "2a", 0, 0, 0], ["Br", "4e", 0, 0, 0.3612]], "relaxed_in": "r²SCAN+rVV10", "starting_structure": "a calculated one, made by putting other elements into a structure from the Materials Project or the Crystallography Open Database and relaxing it with the learned potential PET-OMat"}, "values": {"band_gap_eV": 1.76, "gap_type": "direct", "valence_top_at": "Γ", "conduction_bottom_at": "Γ", "least_direct_gap_eV": 1.76, "band_gap_with_spin_orbit_eV": 1.75}, "ground_state": {"method": "r²SCAN+rVV10", "program": "dft", "energy_above_hull_meV_per_atom": 54, "band_gap_eV": 0.88, "magnetic_order": "none"}, "notes_on_the_results": {"notes": ["The gap with spin–orbit coupling is HSE06's, less the 0.01 eV that the coupling takes from the gap in r²SCAN on this structure."]}, "run_times": {"this_property": ["HSE06 single point with band energies (7 atoms, 75 k-points, bands at 2 k-points): 18 s on 16 vCPUs (Intel Xeon).", "r²SCAN single point, 2 runs (7 atoms): 6 s (32 k-points) and 9 s (147 k-points) on 4 vCPUs (Intel Xeon).", "r²SCAN single point with band energies, 2 runs (7 atoms, 32 k-points): 7 s (bands at 3 k-points) and 12 s (bands at 39 k-points) on 4 vCPUs (Intel Xeon).", "r²SCAN+SOC single point with band energies (7 atoms, 32 k-points, with a search for the band edges over many further k-points): 17 s on 16 vCPUs (Intel Xeon).", "Together these used 12 vCPU-minutes.", "Of these, the runs added for a study of the band edges with spin–orbit coupling (methods run: r²SCAN, r²SCAN+SOC) used 6.8 vCPU-minutes.", "A calculation may also rest on runs that weren't added for it."]}}